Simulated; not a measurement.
{"material": "amorphous Al₀.₈Ta₀.₂O₁.₂₄N₀.₃₁ on 4H-SiC", "family": "amorphous insulators on GaN and silicon carbide", "design": {"channel": "4H-SiC", "host": "Al", "guest": "Ta", "share": 0.2, "nitrogen": 0.2}, "what": "one periodic stack of amorphous Al₀.₈Ta₀.₂O₁.₂₄N₀.₃₁ and 4H-SiC(0001), with two interfaces", "formula": "Al35Ta9C120H24N16O63Si120", "method": "Quenched from the melt with the learned potential PET-MAD, and partly relaxed in r²SCAN with the channel's inner planes held. The barriers use this stack's line-up, HSE06 edges for the channel, and dielectric-dependent PBE0 edges for the vibrating glass. The channel is two mirrored halves, whose backs are capped with hydrogen and face each other across a gap.", "check_against_measurements": {"summary": "Barriers for holes were compared with 18 photoemission values from three groups, mostly of simple oxides on GaN. A change of insulator within one group's values was 0.63 eV off, against 1.03 eV for predicting no change, but among the metal oxides alone it was hardly better than predicting no change. Barriers for electrons failed the same check (1.6 eV off, no better than no change), and oxynitrides, the interface's own dipole and the other properties are unchecked.", "properties": {"barrier for holes": {"bar": "missed, with an error in a change of 0.63 eV, where 0.5 was allowed and predicting no change gives 1.03", "least_change_taken_as_resolved": "0.65 eV"}}, "failed": {"barrier for electrons": "an error in a change of 1.63 eV, against a bar of 0.50 and 1.60 for predicting no change"}}, "known_limit": "Against 12 measured cases on GaN and SiC, ten of this method's conduction edges were within about 0.8 eV, as often high as low. MgO's was about 3 eV too low, and that of an oxide of Al and Ti 1.5 eV too high. So a change in the barrier for electrons between insulators was no better than predicting none.", "caveats": ["By our own rule, a cell is partly crystallised if its cations' strongest Bragg peak is over half a perfect crystal's. Glassy ones have 0.15 to 0.4 of it, and some lie between.", "The hybrid's gaps of these glasses can miss those of real films by about 2 eV either way. Silica's is 9.9 eV against a measured 8.9 (Afanas'ev and Stesmans, 2000), and MgO's barriers on GaN are 2.3 eV for holes and 0.1 for electrons, against a measured 1.2 and 2.8 (Supardan and colleagues, 2019)."], "against_photoemission": "This very pair wasn't compared. In the check's Al₂O₃ on 4H-SiC, the insulator's conduction edge over the channel's valence edge is 0.82 eV below one group's measured value, and the barrier for holes is 0.71 eV above one group's measured value. Nitrogen moves the valence edge, and this design may miss by another amount.", "quench_ps": 13.8, "partly_crystallised": false, "strongest_bragg_peak_of_the_cations": 0.255, "barriers_ev": {"electrons": 0.662, "holes": 2.006}, "r2scan_gap_at_one_k_point_ev": 2.17, "largest_force_left_ev_angstrom": 0.044, "structure_from_learned_potential": {"lattice_angstrom": [[9.228, 5.328, 0.0], [-9.228, 5.328, 0.0], [0.0, 0.0, 44.921]], "sites_fractional": [["Si", 0.0029, 0.503, 0.6105], ["Si", 0.1681, 0.8386, 0.613], ["Si", 0.002, 0.0021, 0.6098], ["Si", 0.1676, 0.3392, 0.6105], ["Si", 0.3324, 0.6705, 0.6105], ["Si", 0.3348, 0.1691, 0.6107], ["Si", 0.499, 0.5063, 0.6111], ["Si", 0.6686, 0.8345, 0.6104], ["Si", 0.5042, 0.0076, 0.6119], ["Si", 0.6735, 0.3421, 0.6087], ["Si", 0.8316, 0.6669, 0.6087], ["Si", 0.8372, 0.1697, 0.6085], ["C", 0.1682, 0.6733, 0.5968], ["C", 0.3343, 0.0012, 0.5969], ["C", 0.1678, 0.1707, 0.597], ["C", 0.3338, 0.5039, 0.5963], ["C", 0.5024, 0.8378, 0.5979], ["C", 0.5014, 0.3394, 0.5967], ["C", 0.6655, 0.6681, 0.5959], ["C", 0.8339, 0.0007, 0.5958], ["C", 0.6701, 0.1708, 0.5959], ["C", 0.8379, 0.5054, 0.5952], ["C", 0.0017, 0.8352, 0.5968], ["C", 0.0017, 0.3357, 0.5954], ["Si", 0.1669, 0.6685, 0.5546], ["Si", 0.3331, 0.9994, 0.5547], ["Si", 0.1669, 0.1675, 0.5545], ["Si", 0.3333, 0.5004, 0.5542], ["Si", 0.5002, 0.8344, 0.5548], ["Si", 0.4998, 0.3346, 0.5544], ["Si", 0.6659, 0.6665, 0.5538], ["Si", 0.8332, 0.9999, 0.5538], ["Si", 0.6669, 0.167, 0.554], ["Si", 0.8343, 0.5009, 0.5537], ["Si", 0.0011, 0.8336, 0.5543], ["Si", 0.0004, 0.3338, 0.5538], ["C", 0.1667, 0.5, 0.5401], ["C", 0.3333, 0.8333, 0.5401], ["C", 0.1667, 1.0, 0.5401], ["C", 0.3333, 0.3333, 0.5401], ["C", 0.5, 0.6667, 0.5401], ["C", 0.5, 0.1667, 0.5401], ["C", 0.6667, 0.5, 0.5401], ["C", 0.8333, 0.8333, 0.5401], ["C", 0.6667, 1.0, 0.5401], ["C", 0.8333, 0.3333, 0.5401], ["C", 0.0, 0.6667, 0.5401], ["C", 0.0, 0.1667, 0.5401], ["Si", 0.1667, 0.5, 0.4979], ["Si", 0.3333, 0.8333, 0.4979], ["Si", 0.1667, 1.0, 0.4979], ["Si", 0.3333, 0.3333, 0.4979], ["Si", 0.5, 0.6667, 0.4979], ["Si", 0.5, 0.1667, 0.4979], ["Si", 0.6667, 0.5, 0.4979], ["Si", 0.8333, 0.8333, 0.4979], ["Si", 0.6667, 1.0, 0.4979], ["Si", 0.8333, 0.3333, 0.4979], ["Si", 0.0, 0.6667, 0.4979], ["Si", 0.0, 0.1667, 0.4979], ["C", 0.1667, 0.6667, 0.4839], ["C", 0.3333, 0.0, 0.4839], ["C", 0.1667, 0.1667, 0.4839], ["C", 0.3333, 0.5, 0.4839], ["C", 0.5, 0.8333, 0.4839], ["C", 0.5, 0.3333, 0.4839], ["C", 0.6667, 0.6667, 0.4839], ["C", 0.8333, 0.0, 0.4839], ["C", 0.6667, 0.1667, 0.4839], ["C", 0.8333, 0.5, 0.4839], ["C", 0.0, 0.8333, 0.4839], ["C", 0.0, 0.3333, 0.4839], ["Si", 0.1667, 0.6667, 0.4419], ["Si", 0.3333, 0.0, 0.4419], ["Si", 0.1667, 0.1667, 0.4419], ["Si", 0.3333, 0.5, 0.4419], ["Si", 0.5, 0.8333, 0.4419], ["Si", 0.5, 0.3333, 0.4419], ["Si", 0.6667, 0.6667, 0.4419], ["Si", 0.8333, 0.0, 0.4419], ["Si", 0.6667, 0.1667, 0.4419], ["Si", 0.8333, 0.5, 0.4419], ["Si", 0.0, 0.8333, 0.4419], ["Si", 0.0, 0.3333, 0.4419], ["C", 1.0, 0.5, 0.428], ["C", 0.1667, 0.8333, 0.428], ["C", 0.0, 0.0, 0.428], ["C", 0.1667, 0.3333, 0.428], ["C", 0.3333, 0.6667, 0.428], ["C", 0.3333, 0.1667, 0.428], ["C", 0.5, 0.5, 0.428], ["C", 0.6667, 0.8333, 0.428], ["C", 0.5, 1.0, 0.428], ["C", 0.6667, 0.3333, 0.428], ["C", 0.8333, 0.6667, 0.428], ["C", 0.8333, 0.1667, 0.428], ["Si", 1.0, 0.5, 0.3858], ["Si", 0.1667, 0.8333, 0.3858], ["Si", 0.0, 0.0, 0.3858], ["Si", 0.1667, 0.3333, 0.3858], ["Si", 0.3333, 0.6667, 0.3858], ["Si", 0.3333, 0.1667, 0.3858], ["Si", 0.5, 0.5, 0.3858], ["Si", 0.6667, 0.8333, 0.3858], ["Si", 0.5, 1.0, 0.3858], ["Si", 0.6667, 0.3333, 0.3858], ["Si", 0.8333, 0.6667, 0.3858], ["Si", 0.8333, 0.1667, 0.3858], ["C", 0.1667, 0.6667, 0.3718], ["C", 0.3333, 0.0, 0.3718], ["C", 0.1667, 0.1667, 0.3718], ["C", 0.3333, 0.5, 0.3718], ["C", 0.5, 0.8333, 0.3718], ["C", 0.5, 0.3333, 0.3718], ["C", 0.6667, 0.6667, 0.3718], ["C", 0.8333, 0.0, 0.3718], ["C", 0.6667, 0.1667, 0.3718], ["C", 0.8333, 0.5, 0.3718], ["C", 0.0, 0.8333, 0.3718], ["C", 0.0, 0.3333, 0.3718], ["H", 0.1667, 0.6667, 0.348], ["H", 0.3333, 0.0, 0.348], ["H", 0.1667, 0.1667, 0.348], ["H", 0.3333, 0.5, 0.348], ["H", 0.5, 0.8333, 0.348], ["H", 0.5, 0.3333, 0.348], ["H", 0.6667, 0.6667, 0.348], ["H", 0.8333, 0.0, 0.348], ["H", 0.6667, 0.1667, 0.348], ["H", 0.8333, 0.5, 0.348], ["H", 0.0, 0.8333, 0.348], ["H", 0.0, 0.3333, 0.348], ["Si", 0.0, 0.4998, 0.0001], ["Si", 0.1653, 0.833, 0.9995], ["Si", 0.9997, 0.9994, 0.9998], ["Si", 0.1636, 0.3318, 0.9994], ["Si", 0.3345, 0.671, 0.9984], ["Si", 0.3297, 0.1706, 0.0001], ["Si", 0.5033, 0.502, 0.0002], ["Si", 0.6624, 0.83, 0.9998], ["Si", 0.5002, 0.0016, 0.0018], ["Si", 0.6616, 0.3311, 0.0003], ["Si", 0.8345, 0.6675, 0.9999], ["Si", 0.8307, 0.1681, 0.9997], ["C", 0.1668, 0.6665, 0.0138], ["C", 0.3314, 0.0025, 0.013], ["C", 0.1644, 0.1678, 0.0145], ["C", 0.3328, 0.5007, 0.0121], ["C", 0.4993, 0.8336, 0.0144], ["C", 0.4976, 0.3337, 0.0146], ["C", 0.6676, 0.6675, 0.0143], ["C", 0.8305, 0.9995, 0.0126], ["C", 0.6669, 0.1684, 0.015], ["C", 0.8319, 0.4985, 0.0135], ["C", 0.9997, 0.8337, 0.0144], ["C", 0.999, 0.3331, 0.0136], ["Si", 0.1668, 0.6666, 0.0558], ["Si", 0.3326, 0.0005, 0.0557], ["Si", 0.1664, 0.167, 0.0562], ["Si", 0.333, 0.5001, 0.0553], ["Si", 0.4999, 0.833, 0.0561], ["Si", 0.4995, 0.3334, 0.0563], ["Si", 0.667, 0.6669, 0.0561], ["Si", 0.8325, 0.9997, 0.0555], ["Si", 0.6671, 0.1672, 0.0564], ["Si", 0.8333, 0.4999, 0.0558], ["Si", 1.0, 0.8334, 0.056], ["Si", 0.9999, 0.3333, 0.0559], ["C", 0.1667, 0.5, 0.0699], ["C", 0.3333, 0.8333, 0.0699], ["C", 0.1667, 1.0, 0.0699], ["C", 0.3333, 0.3333, 0.0699], ["C", 0.5, 0.6667, 0.0699], ["C", 0.5, 0.1667, 0.0699], ["C", 0.6667, 0.5, 0.0699], ["C", 0.8333, 0.8333, 0.0699], ["C", 0.6667, 1.0, 0.0699], ["C", 0.8333, 0.3333, 0.0699], ["C", 0.0, 0.6667, 0.0699], ["C", 0.0, 0.1667, 0.0699], ["Si", 0.1667, 0.5, 0.1121], ["Si", 0.3333, 0.8333, 0.1121], ["Si", 0.1667, 1.0, 0.1121], ["Si", 0.3333, 0.3333, 0.1121], ["Si", 0.5, 0.6667, 0.1121], ["Si", 0.5, 0.1667, 0.1121], ["Si", 0.6667, 0.5, 0.1121], ["Si", 0.8333, 0.8333, 0.1121], ["Si", 0.6667, 1.0, 0.1121], ["Si", 0.8333, 0.3333, 0.1121], ["Si", 0.0, 0.6667, 0.1121], ["Si", 0.0, 0.1667, 0.1121], ["C", 0.1667, 0.6667, 0.1261], ["C", 0.3333, 0.0, 0.1261], ["C", 0.1667, 0.1667, 0.1261], ["C", 0.3333, 0.5, 0.1261], ["C", 0.5, 0.8333, 0.1261], ["C", 0.5, 0.3333, 0.1261], ["C", 0.6667, 0.6667, 0.1261], ["C", 0.8333, 0.0, 0.1261], ["C", 0.6667, 0.1667, 0.1261], ["C", 0.8333, 0.5, 0.1261], ["C", 0.0, 0.8333, 0.1261], ["C", 0.0, 0.3333, 0.1261], ["Si", 0.1667, 0.6667, 0.1682], ["Si", 0.3333, 0.0, 0.1682], ["Si", 0.1667, 0.1667, 0.1682], ["Si", 0.3333, 0.5, 0.1682], ["Si", 0.5, 0.8333, 0.1682], ["Si", 0.5, 0.3333, 0.1682], ["Si", 0.6667, 0.6667, 0.1682], ["Si", 0.8333, 0.0, 0.1682], ["Si", 0.6667, 0.1667, 0.1682], ["Si", 0.8333, 0.5, 0.1682], ["Si", 0.0, 0.8333, 0.1682], ["Si", 0.0, 0.3333, 0.1682], ["C", 1.0, 0.5, 0.182], ["C", 0.1667, 0.8333, 0.182], ["C", 0.0, 0.0, 0.182], ["C", 0.1667, 0.3333, 0.182], ["C", 0.3333, 0.6667, 0.182], ["C", 0.3333, 0.1667, 0.182], ["C", 0.5, 0.5, 0.182], ["C", 0.6667, 0.8333, 0.182], ["C", 0.5, 1.0, 0.182], ["C", 0.6667, 0.3333, 0.182], ["C", 0.8333, 0.6667, 0.182], ["C", 0.8333, 0.1667, 0.182], ["Si", 1.0, 0.5, 0.2242], ["Si", 0.1667, 0.8333, 0.2242], ["Si", 0.0, 0.0, 0.2242], ["Si", 0.1667, 0.3333, 0.2242], ["Si", 0.3333, 0.6667, 0.2242], ["Si", 0.3333, 0.1667, 0.2242], ["Si", 0.5, 0.5, 0.2242], ["Si", 0.6667, 0.8333, 0.2242], ["Si", 0.5, 1.0, 0.2242], ["Si", 0.6667, 0.3333, 0.2242], ["Si", 0.8333, 0.6667, 0.2242], ["Si", 0.8333, 0.1667, 0.2242], ["C", 0.1667, 0.6667, 0.2382], ["C", 0.3333, 0.0, 0.2382], ["C", 0.1667, 0.1667, 0.2382], ["C", 0.3333, 0.5, 0.2382], ["C", 0.5, 0.8333, 0.2382], ["C", 0.5, 0.3333, 0.2382], ["C", 0.6667, 0.6667, 0.2382], ["C", 0.8333, 0.0, 0.2382], ["C", 0.6667, 0.1667, 0.2382], ["C", 0.8333, 0.5, 0.2382], ["C", 0.0, 0.8333, 0.2382], ["C", 0.0, 0.3333, 0.2382], ["H", 0.1667, 0.6667, 0.2621], ["H", 0.3333, 0.0, 0.2621], ["H", 0.1667, 0.1667, 0.2621], ["H", 0.3333, 0.5, 0.2621], ["H", 0.5, 0.8333, 0.2621], ["H", 0.5, 0.3333, 0.2621], ["H", 0.6667, 0.6667, 0.2621], ["H", 0.8333, 0.0, 0.2621], ["H", 0.6667, 0.1667, 0.2621], ["H", 0.8333, 0.5, 0.2621], ["H", 0.0, 0.8333, 0.2621], ["H", 0.0, 0.3333, 0.2621], ["N", 0.1544, 0.8341, 0.6543], ["Al", 0.8538, 0.1963, 0.7161], ["N", 0.5134, 0.6479, 0.9121], ["O", 0.579, 0.0379, 0.7968], ["O", 0.9537, 0.483, 0.7971], ["O", 0.3372, 0.4683, 0.8576], ["N", 0.1121, 0.7399, 0.8464], ["O", 0.2217, 0.5747, 0.6943], ["O", 0.4994, 0.3226, 0.8619], ["O", 0.6065, 0.9608, 0.9203], ["O", 0.8482, 0.8106, 0.6906], ["O", 0.8264, 0.3302, 0.9144], ["O", 0.9885, 0.9617, 0.7973], ["Al", 0.1413, 0.1518, 0.9425], ["O", 0.807, 0.8306, 0.9087], ["Al", 0.983, 0.5565, 0.8331], ["O", 0.6115, 0.0357, 0.7362], ["Al", 0.6409, 0.4253, 0.7705], ["Al", 0.4805, 0.0886, 0.7272], ["O", 0.3216, 0.6601, 0.6469], ["O", 0.1439, 0.315, 0.962], ["Ta", 0.6486, 0.1631, 0.9396], ["O", 0.1911, 0.0719, 0.8563], ["O", 0.6779, 0.3477, 0.6446], ["Al", 0.9636, 0.7654, 0.6704], ["Al", 0.2908, 0.3599, 0.7687], ["Al", 0.5316, 0.2027, 0.6604], ["O", 0.5148, 0.0082, 0.9659], ["O", 0.8151, 0.6644, 0.6455], ["N", 0.8428, 0.6709, 0.9617], ["O", 0.8293, 0.3214, 0.6951], ["Al", 0.6653, 0.0403, 0.8313], ["Al", 0.7295, 0.8265, 0.8727], ["Ta", 0.7214, 0.0304, 0.7682], ["O", 0.9047, 0.9531, 0.8596], ["Al", 0.1418, 0.6506, 0.6693], ["O", 0.0239, 0.257, 0.6975], ["N", 0.7295, 0.8417, 0.7568], ["Al", 0.9784, 0.3338, 0.6662], ["O", 0.4966, 0.5362, 0.6488], ["Al", 0.1722, 0.3947, 0.839], ["O", 0.6883, 0.8358, 0.6475], ["Al", 0.5361, 0.6509, 0.7445], ["O", 0.0135, 0.0117, 0.9642], ["Al", 0.0082, 0.6723, 0.947], ["O", 0.0891, 0.4927, 0.8514], ["O", 0.1556, 0.8184, 0.9637], ["Ta", 0.4962, 0.5148, 0.8823], ["Al", 0.0555, 0.0928, 0.8807], ["O", 0.0047, 0.5041, 0.9628], ["Al", 0.1672, 0.248, 0.7157], ["O", 0.5846, 0.6961, 0.7054], ["Al", 0.1486, 0.9983, 0.774], ["Ta", 0.016, 0.3512, 0.9305], ["O", 0.1781, 0.078, 0.9096], ["Al", 0.2347, 0.5818, 0.7329], ["O", 0.2008, 0.174, 0.7556], ["O", 0.6483, 0.166, 0.8534], ["O", 0.3356, 0.389, 0.6978], ["N", 0.6308, 0.3064, 0.9623], ["Al", 0.3176, 0.5056, 0.6685], ["O", 0.7901, 0.0187, 0.6993], ["O", 0.7864, 0.6125, 0.7862], ["O", 0.3502, 0.7942, 0.9013], ["Al", 0.6658, 0.6523, 0.6717], ["Al", 0.8164, 0.4785, 0.7039], ["O", 0.6453, 0.8033, 0.9629], ["Al", 0.038, 0.3949, 0.7727], ["O", 0.6013, 0.3178, 0.8057], ["O", 0.6759, 0.5116, 0.911], ["O", 0.8153, 0.4697, 0.8565], ["O", 0.366, 0.9936, 0.8622], ["O", 0.024, 0.1848, 0.9129], ["Al", 0.7505, 0.8542, 0.7154], ["N", 0.0092, 0.4966, 0.6475], ["O", 0.1688, 0.358, 0.6474], ["Al", 0.4914, 0.3819, 0.7111], ["O", 0.6527, 0.6483, 0.8588], ["Al", 0.4726, 0.773, 0.9341], ["N", 0.5065, 0.1416, 0.9089], ["O", 0.1787, 0.385, 0.7985], ["N", 0.614, 0.9037, 0.86], ["O", 0.0604, 0.2119, 0.8485], ["Ta", 0.7024, 0.688, 0.9359], ["Al", 0.2144, 0.9325, 0.8363], ["Ta", 0.3581, 0.1578, 0.8857], ["O", 0.6647, 0.5052, 0.6945], ["O", 0.1824, 0.3945, 0.7434], ["N", 0.4921, 0.4578, 0.7537], ["O", 0.9813, 0.64, 0.6939], ["Al", 0.9599, 0.0545, 0.8263], ["O", 0.3962, 0.3327, 0.9111], ["Al", 0.4749, 0.1314, 0.7922], ["O", 0.8579, 0.1635, 0.6459], ["Ta", 0.263, 0.0301, 0.6819], ["O", 0.8116, 0.059, 0.8106], ["N", 0.8854, 0.2093, 0.7574], ["Ta", 0.1579, 0.6575, 0.884], ["Al", 0.4903, 0.3399, 0.9447], ["O", 0.0198, 0.8056, 0.7608], ["O", 0.5231, 0.5011, 0.9636], ["O", 0.3473, 0.687, 0.9626], ["Al", 0.8226, 0.4887, 0.8969], ["O", 0.0787, 0.5588, 0.7507], ["N", 0.1464, 0.4905, 0.9071], ["Al", 0.648, 0.3273, 0.8431], ["O", 0.3144, 0.9417, 0.7141], ["O", 0.5175, 0.2093, 0.7571], ["Al", 0.8601, 0.7973, 0.7771], ["O", 0.99, 0.9913, 0.6463], ["Ta", 0.5151, 0.9754, 0.8841], ["Al", 0.8423, 0.9975, 0.6625], ["O", 0.3948, 0.6777, 0.7519], ["N", 0.2861, 0.0162, 0.8], ["O", 0.3226, 0.1973, 0.9631], ["N", 0.0008, 0.6438, 0.907], ["N", 0.3441, 0.1618, 0.648], ["O", 0.7907, 0.47, 0.7437], ["N", 0.4764, 0.2061, 0.6985], ["Al", 0.9459, 0.602, 0.7657], ["O", 0.5176, 0.0359, 0.6479], ["O", 0.8252, 0.1848, 0.9629], ["O", 0.1408, 0.0787, 0.7006]]}, "structure_after_r2scan": {"lattice_angstrom": [[9.228, 5.328, 0.0], [-9.228, 5.328, 0.0], [0.0, 0.0, 44.921]], "sites_fractional": [["Si", 0.0022, 0.5002, 0.6104], ["Si", 0.1669, 0.8355, 0.6128], ["Si", 0.0018, 0.001, 0.6097], ["Si", 0.1677, 0.3369, 0.6102], ["Si", 0.3322, 0.6685, 0.61], ["Si", 0.3341, 0.1662, 0.6108], ["Si", 0.4994, 0.5046, 0.6105], ["Si", 0.6684, 0.8322, 0.6101], ["Si", 0.5042, 0.0048, 0.6114], ["Si", 0.6723, 0.3392, 0.6085], ["Si", 0.8309, 0.6645, 0.6083], ["Si", 0.836, 0.1674, 0.608], ["C", 0.1675, 0.6708, 0.5966], ["C", 0.3338, 0.9988, 0.5969], ["C", 0.168, 0.1689, 0.5969], ["C", 0.334, 0.5023, 0.5961], ["C", 0.5022, 0.8354, 0.5977], ["C", 0.5004, 0.337, 0.5968], ["C", 0.6657, 0.6665, 0.5957], ["C", 0.8334, 0.9991, 0.5956], ["C", 0.6696, 0.1688, 0.5956], ["C", 0.8371, 0.503, 0.5951], ["C", 0.0008, 0.8336, 0.5968], ["C", 0.0013, 0.3335, 0.5953], ["Si", 0.1667, 0.6681, 0.5545], ["Si", 0.3329, 0.9988, 0.5547], ["Si", 0.167, 0.1672, 0.5544], ["Si", 0.3334, 0.5, 0.5541], ["Si", 0.5003, 0.834, 0.5547], ["Si", 0.4996, 0.3342, 0.5544], ["Si", 0.6659, 0.6662, 0.5538], ["Si", 0.8331, 0.9996, 0.5538], ["Si", 0.667, 0.1667, 0.5539], ["Si", 0.8343, 0.5004, 0.5536], ["Si", 0.0009, 0.8333, 0.5543], ["Si", 0.0002, 0.3334, 0.5538], ["C", 0.1667, 0.5, 0.5401], ["C", 0.3333, 0.8333, 0.5401], ["C", 0.1667, 1.0, 0.5401], ["C", 0.3333, 0.3333, 0.5401], ["C", 0.5, 0.6667, 0.5401], ["C", 0.5, 0.1667, 0.5401], ["C", 0.6667, 0.5, 0.5401], ["C", 0.8333, 0.8333, 0.5401], ["C", 0.6667, 1.0, 0.5401], ["C", 0.8333, 0.3333, 0.5401], ["C", 0.0, 0.6667, 0.5401], ["C", 0.0, 0.1667, 0.5401], ["Si", 0.1667, 0.5, 0.4979], ["Si", 0.3333, 0.8333, 0.4979], ["Si", 0.1667, 1.0, 0.4979], ["Si", 0.3333, 0.3333, 0.4979], ["Si", 0.5, 0.6667, 0.4979], ["Si", 0.5, 0.1667, 0.4979], ["Si", 0.6667, 0.5, 0.4979], ["Si", 0.8333, 0.8333, 0.4979], ["Si", 0.6667, 1.0, 0.4979], ["Si", 0.8333, 0.3333, 0.4979], ["Si", 0.0, 0.6667, 0.4979], ["Si", 0.0, 0.1667, 0.4979], ["C", 0.1667, 0.6667, 0.4839], ["C", 0.3333, 0.0, 0.4839], ["C", 0.1667, 0.1667, 0.4839], ["C", 0.3333, 0.5, 0.4839], ["C", 0.5, 0.8333, 0.4839], ["C", 0.5, 0.3333, 0.4839], ["C", 0.6667, 0.6667, 0.4839], ["C", 0.8333, 0.0, 0.4839], ["C", 0.6667, 0.1667, 0.4839], ["C", 0.8333, 0.5, 0.4839], ["C", 0.0, 0.8333, 0.4839], ["C", 0.0, 0.3333, 0.4839], ["Si", 0.1667, 0.6667, 0.4419], ["Si", 0.3333, 0.0, 0.4419], ["Si", 0.1667, 0.1667, 0.4419], ["Si", 0.3333, 0.5, 0.4419], ["Si", 0.5, 0.8333, 0.4419], ["Si", 0.5, 0.3333, 0.4419], ["Si", 0.6667, 0.6667, 0.4419], ["Si", 0.8333, 0.0, 0.4419], ["Si", 0.6667, 0.1667, 0.4419], ["Si", 0.8333, 0.5, 0.4419], ["Si", 0.0, 0.8333, 0.4419], ["Si", 0.0, 0.3333, 0.4419], ["C", 1.0, 0.5, 0.428], ["C", 0.1667, 0.8333, 0.428], ["C", 0.0, 0.0, 0.428], ["C", 0.1667, 0.3333, 0.428], ["C", 0.3333, 0.6667, 0.428], ["C", 0.3333, 0.1667, 0.428], ["C", 0.5, 0.5, 0.428], ["C", 0.6667, 0.8333, 0.428], ["C", 0.5, 1.0, 0.428], ["C", 0.6667, 0.3333, 0.428], ["C", 0.8333, 0.6667, 0.428], ["C", 0.8333, 0.1667, 0.428], ["Si", 1.0, 0.5, 0.3858], ["Si", 0.1667, 0.8333, 0.3858], ["Si", 0.0, 0.0, 0.3858], ["Si", 0.1667, 0.3333, 0.3858], ["Si", 0.3333, 0.6667, 0.3858], ["Si", 0.3333, 0.1667, 0.3858], ["Si", 0.5, 0.5, 0.3858], ["Si", 0.6667, 0.8333, 0.3858], ["Si", 0.5, 1.0, 0.3858], ["Si", 0.6667, 0.3333, 0.3858], ["Si", 0.8333, 0.6667, 0.3858], ["Si", 0.8333, 0.1667, 0.3858], ["C", 0.1667, 0.6667, 0.3718], ["C", 0.3333, 0.0, 0.3718], ["C", 0.1667, 0.1667, 0.3718], ["C", 0.3333, 0.5, 0.3718], ["C", 0.5, 0.8333, 0.3718], ["C", 0.5, 0.3333, 0.3718], ["C", 0.6667, 0.6667, 0.3718], ["C", 0.8333, 0.0, 0.3718], ["C", 0.6667, 0.1667, 0.3718], ["C", 0.8333, 0.5, 0.3718], ["C", 0.0, 0.8333, 0.3718], ["C", 0.0, 0.3333, 0.3718], ["H", 0.1667, 0.6667, 0.348], ["H", 0.3333, 0.0, 0.348], ["H", 0.1667, 0.1667, 0.348], ["H", 0.3333, 0.5, 0.348], ["H", 0.5, 0.8333, 0.348], ["H", 0.5, 0.3333, 0.348], ["H", 0.6667, 0.6667, 0.348], ["H", 0.8333, 0.0, 0.348], ["H", 0.6667, 0.1667, 0.348], ["H", 0.8333, 0.5, 0.348], ["H", 0.0, 0.8333, 0.348], ["H", 0.0, 0.3333, 0.348], ["Si", 0.9999, 0.4975, 0.0001], ["Si", 0.1648, 0.8309, 0.9994], ["Si", 0.9992, 0.9973, 0.9998], ["Si", 0.1631, 0.3298, 0.9996], ["Si", 0.3337, 0.6687, 0.9984], ["Si", 0.3285, 0.1681, 0.0004], ["Si", 0.5022, 0.5, 0.0005], ["Si", 0.6619, 0.8275, 0.9998], ["Si", 0.4993, 0.9988, 0.0018], ["Si", 0.6605, 0.3286, 0.0003], ["Si", 0.8346, 0.6654, 0.0], ["Si", 0.8302, 0.1654, 0.9999], ["C", 0.1663, 0.6647, 0.0137], ["C", 0.3311, 0.0005, 0.013], ["C", 0.1635, 0.1658, 0.0146], ["C", 0.3321, 0.4989, 0.0121], ["C", 0.4989, 0.8315, 0.0143], ["C", 0.4968, 0.332, 0.0146], ["C", 0.6672, 0.6655, 0.0143], ["C", 0.83, 0.9972, 0.0125], ["C", 0.666, 0.1659, 0.0149], ["C", 0.8314, 0.4962, 0.0134], ["C", 0.9996, 0.8323, 0.0143], ["C", 0.9985, 0.3312, 0.0135], ["Si", 0.1667, 0.6663, 0.0557], ["Si", 0.3324, 0.0, 0.0557], ["Si", 0.1662, 0.1666, 0.0562], ["Si", 0.3328, 0.4997, 0.0553], ["Si", 0.4999, 0.8327, 0.0561], ["Si", 0.4993, 0.333, 0.0563], ["Si", 0.667, 0.6666, 0.0561], ["Si", 0.8323, 0.9992, 0.0554], ["Si", 0.667, 0.1668, 0.0564], ["Si", 0.833, 0.4992, 0.0558], ["Si", 0.9999, 0.8331, 0.0559], ["Si", 0.9998, 0.333, 0.0559], ["C", 0.1667, 0.5, 0.0699], ["C", 0.3333, 0.8333, 0.0699], ["C", 0.1667, 1.0, 0.0699], ["C", 0.3333, 0.3333, 0.0699], ["C", 0.5, 0.6667, 0.0699], ["C", 0.5, 0.1667, 0.0699], ["C", 0.6667, 0.5, 0.0699], ["C", 0.8333, 0.8333, 0.0699], ["C", 0.6667, 1.0, 0.0699], ["C", 0.8333, 0.3333, 0.0699], ["C", 0.0, 0.6667, 0.0699], ["C", 0.0, 0.1667, 0.0699], ["Si", 0.1667, 0.5, 0.1121], ["Si", 0.3333, 0.8333, 0.1121], ["Si", 0.1667, 1.0, 0.1121], ["Si", 0.3333, 0.3333, 0.1121], ["Si", 0.5, 0.6667, 0.1121], ["Si", 0.5, 0.1667, 0.1121], ["Si", 0.6667, 0.5, 0.1121], ["Si", 0.8333, 0.8333, 0.1121], ["Si", 0.6667, 1.0, 0.1121], ["Si", 0.8333, 0.3333, 0.1121], ["Si", 0.0, 0.6667, 0.1121], ["Si", 0.0, 0.1667, 0.1121], ["C", 0.1667, 0.6667, 0.1261], ["C", 0.3333, 0.0, 0.1261], ["C", 0.1667, 0.1667, 0.1261], ["C", 0.3333, 0.5, 0.1261], ["C", 0.5, 0.8333, 0.1261], ["C", 0.5, 0.3333, 0.1261], ["C", 0.6667, 0.6667, 0.1261], ["C", 0.8333, 0.0, 0.1261], ["C", 0.6667, 0.1667, 0.1261], ["C", 0.8333, 0.5, 0.1261], ["C", 0.0, 0.8333, 0.1261], ["C", 0.0, 0.3333, 0.1261], ["Si", 0.1667, 0.6667, 0.1682], ["Si", 0.3333, 0.0, 0.1682], ["Si", 0.1667, 0.1667, 0.1682], ["Si", 0.3333, 0.5, 0.1682], ["Si", 0.5, 0.8333, 0.1682], ["Si", 0.5, 0.3333, 0.1682], ["Si", 0.6667, 0.6667, 0.1682], ["Si", 0.8333, 0.0, 0.1682], ["Si", 0.6667, 0.1667, 0.1682], ["Si", 0.8333, 0.5, 0.1682], ["Si", 0.0, 0.8333, 0.1682], ["Si", 0.0, 0.3333, 0.1682], ["C", 1.0, 0.5, 0.182], ["C", 0.1667, 0.8333, 0.182], ["C", 0.0, 0.0, 0.182], ["C", 0.1667, 0.3333, 0.182], ["C", 0.3333, 0.6667, 0.182], ["C", 0.3333, 0.1667, 0.182], ["C", 0.5, 0.5, 0.182], ["C", 0.6667, 0.8333, 0.182], ["C", 0.5, 1.0, 0.182], ["C", 0.6667, 0.3333, 0.182], ["C", 0.8333, 0.6667, 0.182], ["C", 0.8333, 0.1667, 0.182], ["Si", 1.0, 0.5, 0.2242], ["Si", 0.1667, 0.8333, 0.2242], ["Si", 0.0, 0.0, 0.2242], ["Si", 0.1667, 0.3333, 0.2242], ["Si", 0.3333, 0.6667, 0.2242], ["Si", 0.3333, 0.1667, 0.2242], ["Si", 0.5, 0.5, 0.2242], ["Si", 0.6667, 0.8333, 0.2242], ["Si", 0.5, 1.0, 0.2242], ["Si", 0.6667, 0.3333, 0.2242], ["Si", 0.8333, 0.6667, 0.2242], ["Si", 0.8333, 0.1667, 0.2242], ["C", 0.1667, 0.6667, 0.2382], ["C", 0.3333, 0.0, 0.2382], ["C", 0.1667, 0.1667, 0.2382], ["C", 0.3333, 0.5, 0.2382], ["C", 0.5, 0.8333, 0.2382], ["C", 0.5, 0.3333, 0.2382], ["C", 0.6667, 0.6667, 0.2382], ["C", 0.8333, 0.0, 0.2382], ["C", 0.6667, 0.1667, 0.2382], ["C", 0.8333, 0.5, 0.2382], ["C", 0.0, 0.8333, 0.2382], ["C", 0.0, 0.3333, 0.2382], ["H", 0.1667, 0.6667, 0.2621], ["H", 0.3333, 0.0, 0.2621], ["H", 0.1667, 0.1667, 0.2621], ["H", 0.3333, 0.5, 0.2621], ["H", 0.5, 0.8333, 0.2621], ["H", 0.5, 0.3333, 0.2621], ["H", 0.6667, 0.6667, 0.2621], ["H", 0.8333, 0.0, 0.2621], ["H", 0.6667, 0.1667, 0.2621], ["H", 0.8333, 0.5, 0.2621], ["H", 0.0, 0.8333, 0.2621], ["H", 0.0, 0.3333, 0.2621], ["N", 0.1524, 0.8274, 0.6541], ["Al", 0.8476, 0.1858, 0.716], ["N", 0.5128, 0.6393, 0.912], ["O", 0.5818, 0.0271, 0.7959], ["O", 0.9531, 0.4707, 0.7972], ["O", 0.3412, 0.4605, 0.8574], ["N", 0.1103, 0.7268, 0.8469], ["O", 0.2269, 0.5706, 0.6943], ["O", 0.4985, 0.3121, 0.8616], ["O", 0.6065, 0.9511, 0.9201], ["O", 0.8509, 0.7989, 0.6905], ["O", 0.8269, 0.323, 0.9145], ["O", 0.9891, 0.9464, 0.7986], ["Al", 0.1411, 0.1474, 0.9428], ["O", 0.8057, 0.8215, 0.9089], ["Al", 0.9827, 0.5437, 0.8333], ["O", 0.6245, 0.0384, 0.7348], ["Al", 0.64, 0.4128, 0.7702], ["Al", 0.4842, 0.0821, 0.7267], ["O", 0.3203, 0.6574, 0.6466], ["O", 0.1438, 0.3109, 0.9621], ["Ta", 0.6475, 0.1593, 0.9402], ["O", 0.1939, 0.0624, 0.8567], ["O", 0.676, 0.3414, 0.6444], ["Al", 0.9624, 0.7495, 0.6707], ["Al", 0.2908, 0.3445, 0.7688], ["Al", 0.5329, 0.1948, 0.6604], ["O", 0.5135, 0.004, 0.9657], ["O", 0.8146, 0.6578, 0.6452], ["N", 0.8442, 0.6667, 0.9617], ["O", 0.8226, 0.3108, 0.6946], ["Al", 0.6657, 0.0291, 0.8307], ["Al", 0.732, 0.8181, 0.8726], ["Ta", 0.7269, 0.0235, 0.768], ["O", 0.9072, 0.9465, 0.86], ["Al", 0.1488, 0.6467, 0.6688], ["O", 0.0209, 0.2565, 0.697], ["N", 0.7337, 0.8327, 0.7566], ["Al", 0.972, 0.3296, 0.666], ["O", 0.4984, 0.5351, 0.6482], ["Al", 0.1758, 0.3872, 0.8389], ["O", 0.69, 0.8329, 0.6472], ["Al", 0.5387, 0.6427, 0.7445], ["O", 0.0127, 0.0076, 0.9642], ["Al", 0.0101, 0.668, 0.947], ["O", 0.092, 0.4838, 0.8513], ["O", 0.1555, 0.8159, 0.9636], ["Ta", 0.499, 0.5078, 0.8824], ["Al", 0.0584, 0.087, 0.881], ["O", 0.0049, 0.5001, 0.9627], ["Al", 0.1681, 0.2519, 0.7132], ["O", 0.5887, 0.69, 0.7054], ["Al", 0.1515, 0.9853, 0.7758], ["Ta", 0.0159, 0.3446, 0.9307], ["O", 0.1805, 0.0741, 0.91], ["Al", 0.2371, 0.5725, 0.733], ["O", 0.2039, 0.1592, 0.7588], ["O", 0.643, 0.1517, 0.8523], ["O", 0.3393, 0.3862, 0.6964], ["N", 0.6288, 0.3026, 0.9621], ["Al", 0.3203, 0.5034, 0.6677], ["O", 0.7975, 0.011, 0.6991], ["O", 0.785, 0.6003, 0.7857], ["O", 0.3509, 0.7828, 0.9014], ["Al", 0.6678, 0.6462, 0.6715], ["Al", 0.8153, 0.4697, 0.7041], ["O", 0.6438, 0.7973, 0.9628], ["Al", 0.0403, 0.3846, 0.773], ["O", 0.6015, 0.3074, 0.8056], ["O", 0.6774, 0.5065, 0.9108], ["O", 0.815, 0.4567, 0.8568], ["O", 0.362, 0.9787, 0.8641], ["O", 0.0243, 0.1781, 0.913], ["Al", 0.7567, 0.846, 0.7153], ["N", 0.0104, 0.4943, 0.6474], ["O", 0.1712, 0.3557, 0.647], ["Al", 0.4919, 0.3753, 0.7107], ["O", 0.6557, 0.6403, 0.8587], ["Al", 0.4725, 0.764, 0.9343], ["N", 0.5137, 0.1362, 0.908], ["O", 0.1811, 0.3777, 0.7983], ["N", 0.6151, 0.8936, 0.8595], ["O", 0.065, 0.204, 0.8483], ["Ta", 0.7037, 0.6814, 0.9364], ["Al", 0.2153, 0.9198, 0.8373], ["Ta", 0.3598, 0.149, 0.8858], ["O", 0.6655, 0.4974, 0.6942], ["O", 0.1868, 0.3835, 0.7428], ["N", 0.4924, 0.4474, 0.753], ["O", 0.9823, 0.6286, 0.6944], ["Al", 0.9625, 0.0456, 0.8266], ["O", 0.3994, 0.3249, 0.9111], ["Al", 0.476, 0.1202, 0.7924], ["O", 0.8554, 0.1605, 0.6455], ["Ta", 0.2614, 0.0262, 0.6822], ["O", 0.8143, 0.0498, 0.8104], ["N", 0.8913, 0.2002, 0.7572], ["Ta", 0.1583, 0.6497, 0.8842], ["Al", 0.4878, 0.3364, 0.9455], ["O", 0.0221, 0.793, 0.7617], ["O", 0.5236, 0.4988, 0.9638], ["O", 0.346, 0.6826, 0.9626], ["Al", 0.8236, 0.4813, 0.8972], ["O", 0.0802, 0.5464, 0.7509], ["N", 0.1448, 0.4813, 0.9067], ["Al", 0.6473, 0.3166, 0.8431], ["O", 0.3172, 0.9369, 0.7133], ["O", 0.5181, 0.198, 0.7572], ["Al", 0.8623, 0.786, 0.7776], ["O", 0.9919, 0.9941, 0.6461], ["Ta", 0.5179, 0.9645, 0.8841], ["Al", 0.8421, 0.9954, 0.6617], ["O", 0.3976, 0.67, 0.7516], ["N", 0.2896, 0.9997, 0.8011], ["O", 0.3213, 0.1943, 0.9634], ["N", 0.0011, 0.6381, 0.907], ["N", 0.3448, 0.1537, 0.6481], ["O", 0.7909, 0.4574, 0.7437], ["N", 0.4761, 0.1992, 0.6983], ["Al", 0.9462, 0.5893, 0.766], ["O", 0.5195, 0.0302, 0.6475], ["O", 0.8247, 0.1801, 0.9629], ["O", 0.144, 0.081, 0.7014]]}, "definitions": "The barrier for holes is the channel's valence edge less the insulator's, and that for electrons is the insulator's conduction edge less the channel's. By our own rule, the glass's valence edge passes over one filled level for every 20 anions, which in oxides usually puts it 0.2 to 0.7 eV under the highest, and with nitrogen can put it further. Its conduction edge passes over up to as many empty levels that are spread over fewer than ten atoms.", "run_times": ["r²SCAN and HSE06 on the channel's crystal (8 atoms): 8 s on 16 vCPUs (Intel Xeon).", "melt, quench and vibrations of the glass with PET-MAD, 6 runs (117 atoms): 1,070 to 2,501 s each on 4 vCPUs (AMD EPYC, Intel Xeon).", "r²SCAN relaxation of the glass in the DFT code, 6 runs (117 atoms): 149 to 456 s each on 16 vCPUs (Intel Xeon).", "levels of the glass in the DFT code, once with HSE06 and twice with dielectric-dependent PBE0, 6 runs (117 atoms): 219 to 464 s each on 16 vCPUs (Intel Xeon).", "melt and quench of the insulator on the channel with PET-MAD, 10 runs (291 atoms): 753 to 1,647 s each on 16 vCPUs (AMD EPYC, Intel Xeon).", "r²SCAN relaxation of the stack in the DFT code, 10 runs (387 atoms): 202 to 472 s each on 16 vCPUs (Intel Xeon)."]}